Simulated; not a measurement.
{"title": "Diffusion of Pd through hexagonal VN, by V vacancies", "series": ["Guests in hexagonal VN, on the V site", "Pd in conducting nitrides, on a metal's site"], "method": "Plane-wave PAW DFT in our DFT code, in a neutral periodic cell of the ideal crystal, of fixed size, at 0 K, with no zero-point energy or spin–orbit coupling. The learned potential PET-OMat-S 1.0 proposed starting structures, and gives none of the values. r²SCAN relaxed them with quicker settings: a 2×2×2 k-mesh, a smearing of 0.2 eV, coarser grids, larger cores for a host's late metals, and plane waves that fade out around 390 eV. r²SCAN's energies are single points at those structures, on a 6×6×6 mesh (interpolated from a coarser one) with that cutoff at 510 eV and a search for lower electronic and magnetic states, and are extrapolated from a smearing of 0.1 eV to none. PBEsol, RPBE and optB86b-vdW gave single points on the coarse mesh, with spin only where r²SCAN has moments and with those structures stretched to each one's own lattice, and take r²SCAN's correction for the mesh.", "search": "The potential found 9 forms and tried 38 paths between them. r²SCAN then made 6 relaxations, screened the saddles that could matter by single points, and made 5 climbing-image elastic bands, from bent starts. No saddle's vibrations were calculated. The search allows one vacancy, within 4.8 Å of the guest, and at most one host atom on a wrong site, so it leaves out clusters of vacancies. This is diffusion through the perfect lattice, while in a real film grain boundaries are often much faster.", "definitions": "The migration barrier is the highest saddle of the lowest path found on which the guest can travel without end, over the defect's lowest form. The pair has to travel as a whole, so the vacancy must also get round the guest, or leave it and come back. A binding energy is positive where the two attract. The activation energies are the highest saddle over the lone guest on its site, with and without the cost of making the vacancy, and hold at low temperature while few guests are paired. But where a vacancy costs less than the binding energy, most guests on these sites are paired in equilibrium, so the one with equilibrium vacancies counts from the pair, and equals the migration barrier. Clusters aren't allowed for. A guest that prefers another sort of site has to pay that difference too. A removed host atom goes to a reservoir at either of two limits. Each is where the host meets that pure element (body-centred cubic V; N₂ gas) or, if that comes first, where the other element's vacancies cost nothing. Each method has its own limits, which are named as in r²SCAN. These are outer bounds, which ignore antisites, the host's other compounds and any that the guest would form. A relaxation volume is by how much the defect would swell the crystal at a fixed shape (which the bulk modulus also assumes), and directions are on the conventional cell's three axes.", "known_errors": "Against measurements, the main method's activation energies with equilibrium vacancies, taken at a pure element's chemical potential or midway between the two and not at these records' narrower limits, were 51% off on average (2.25 eV, and at worst 101% too high, for Mo in MoSi₂) for 10 cases in TiC, ZrC, NbC, NiAl, MoSi₂, TiSi₂, CoSi₂ and TiN, and 9 were too high. That misses our mark for the values. The other functionals erred alike. The cell's size and the search's limits explain a part. The rest, which wasn't tested, is probably that real samples are off stoichiometry, and diffuse by clusters of defects or along boundaries. So diffusion in a real film may be many decades faster. The barrier wasn't checked apart from the other terms. In tests, a final mesh 1.6 times as dense moved 9 barriers by 0.01 eV on average (0.4% of their size, and 0.03 eV at most), and 21 vacancies' formation energies by 0.03 eV on average (1.4% of their size, and 0.13 eV at most). Cells of twice the size moved 14 barriers by 0.09 eV on average (3.0% of their size, and 0.39 eV at most), and 12 vacancies' formation energies by 0.07 eV on average (2.3% of their size, and 0.29 eV at most). VASP in our DFT code's place moved 7 barriers by 0.01 eV on average (0.3% of their size, and 0.02 eV at most), and 4 vacancies' formation energies by 0.01 eV on average (0.3% of their size, and 0.02 eV at most). The search can miss a lower path or form. Of 53 routes that a test searched again, twice as hard and with other potentials, 4 ended with a saddle or a resting form over 0.1 eV lower, and 2 with one that much higher, by up to 23% of the barrier. Binding energies are less sure in proportion. The denser mesh moved 7 of them by 0.03 eV on average (9% of their size, and 0.06 eV at most), and the larger cells moved 10 by 0.04 eV (10%, and 0.14 eV at most).", "doubts": ["Some of these results are doubtful; see the notes after them."], "host": {"name": "hexagonal VN", "structure": "WC type", "space_group": "P-6m2 (187)", "r²SCAN lattice constants, Å": [2.728, 2.728, 2.633], "r²SCAN bulk modulus, GPa": 359, "supercell": "128 sites, at least 10.53 Å from their images", "formation energy, eV per atom": {"r²SCAN": -1.35, "PBEsol": -1.38, "RPBE": -0.97, "optB86b-vdW": -1.37}, "r²SCAN mean Bader charges, e": {"V": 1.49, "N": -1.49}, "r²SCAN chemical potentials, in eV from the pure elements'": {"V-rich": {"V": 0.0, "N": -2.71}, "N-rich": {"V": -2.71, "N": 0.0}}}, "values": {"migration barrier, eV": {"r²SCAN": 3.09, "PBEsol": 3.19, "RPBE": 2.91, "optB86b-vdW": 3.09}, "vacancy's formation energy, eV": {"against pure V": {"r²SCAN": 4.66, "PBEsol": 4.79, "RPBE": 4.03, "optB86b-vdW": 4.69}, "V-rich": {"r²SCAN": 4.66, "PBEsol": 4.79, "RPBE": 4.03, "optB86b-vdW": 4.69}, "N-rich": {"r²SCAN": 1.95, "PBEsol": 2.03, "RPBE": 2.08, "optB86b-vdW": 1.96}}, "activation energy with equilibrium vacancies, eV": {"V-rich": {"r²SCAN": 6.94, "PBEsol": 7.22, "RPBE": 6.17, "optB86b-vdW": 7.03}, "N-rich": {"r²SCAN": 4.23, "PBEsol": 4.46, "RPBE": 4.23, "optB86b-vdW": 4.3}}, "binding energy of the lowest pair, eV": {"r²SCAN": 0.81, "PBEsol": 0.77, "RPBE": 0.76, "optB86b-vdW": 0.75}, "activation energy at a fixed concentration of vacancies, eV": {"r²SCAN": 2.28, "PBEsol": 2.43, "RPBE": 2.14, "optB86b-vdW": 2.34}, "r²SCAN binding energy of a pair 4.72 Å apart, partly with the quicker settings, eV": -0.06, "directions": "That barrier is for travel within the (0 0 1) plane or any equivalent. A vacancy that goes further than 4.8 Å from the guest wasn't tried, and might open more directions at that barrier.", "migration barrier in all three dimensions (an upper bound), eV": {"r²SCAN": 3.14, "PBEsol": 3.19, "RPBE": 2.91, "optB86b-vdW": 3.09}, "agreement": "r²SCAN, PBEsol, RPBE and optB86b-vdW put the migration barrier from 2.91 to 3.19 eV, a spread of 9% of r²SCAN's value."}, "rates": {"about": "Each is log₁₀ of a rate in s⁻¹, as ν exp(−E/kT) with that functional's energy. ν is 5.9 THz, the frequency in a sine-shaped well of the limiting hop's r²SCAN height, length and mass. That leaves out the entropy and the number of equivalent hops, which can add two or more decades, and an error of 0.1 eV is 0.75 decades at 400 °C.", "one pair's passages over the highest saddle": {"100 °C": {"r²SCAN": -28.9, "PBEsol": -30.4, "RPBE": -26.5, "optB86b-vdW": -28.9}, "400 °C": {"r²SCAN": -10.3, "PBEsol": -11.1, "RPBE": -9.0, "optB86b-vdW": -10.3}, "800 °C": {"r²SCAN": -1.7, "PBEsol": -2.2, "RPBE": -0.9, "optB86b-vdW": -1.7}}}, "the lowest form, in r²SCAN": {"form": "The guest is on a site of V, 0.41 Å from its centre. Empty site: V (2.2 Å from the guest).", "guest's nearest atoms' distances, Å": {"N": [2.04, 2.04, 2.04, 2.48, 2.48, 2.48]}, "guest's Bader charge, e": 0.42, "guest's Bader volume, Å³": 13.7, "guest's moment, μB": 0.0, "relaxation volume, Å³": 3.1, "atoms around the guest (x y z from it, Å)": "N 1.58 -0.91 0.90; N -1.58 -0.91 0.90; N 0.00 1.83 0.90; N 1.46 -0.85 -1.81; N -1.47 -0.85 -1.81; N 0.00 1.69 -1.81; V 1.39 -2.36 -0.42; V 2.74 -0.03 -0.42; V -1.39 -2.36 -0.42; V 1.34 2.39 -0.42; V -2.74 -0.03 -0.42; V -1.34 2.39 -0.42; V 0.00 0.00 -2.98; N 0.00 -3.14 0.91; N 2.72 1.57 0.91; N -2.72 1.57 0.91"}, "the highest saddle, in r²SCAN": {"on a hop in which": "an atom of V moves 2.7 Å", "that atom's nearest atoms' distances, Å": {"N": [1.85, 1.85, 2.17, 2.17, 2.36, 2.36], "V": [2.23]}, "guest's nearest atoms' distances, Å": {"N": [2.08, 2.08, 2.18, 2.18, 2.36, 2.36], "V": [2.61, 2.63, 2.63, 2.64]}, "guest's Bader charge, e": 0.45, "guest's Bader volume, Å³": 12.6, "guest's moment, μB": -0.01, "relaxation volume, Å³": 5.5, "atoms around the guest (x y z from it, Å)": "N 1.18 -0.90 1.46; N 1.18 -0.90 -1.46; N -0.23 1.67 -1.39; N -0.23 1.67 1.39; N -1.67 -0.90 -1.41; N -1.67 -0.90 1.41; V 1.11 2.37 0.00; V -0.23 -0.05 -2.62; V -0.23 -0.05 2.62; V 1.18 -2.37 0.00; V -1.56 2.34 0.00; V -1.58 -2.40 0.00; V -2.88 -0.08 0.00; N 2.43 1.58 -1.40; N 2.43 1.58 1.40; N -0.20 -3.19 -1.30; N -0.20 -3.19 1.30; V 3.40 0.83 0.00"}, "path": {"about": "Energies here are r²SCAN's with the quicker settings, over form A, which is the lowest with the final ones. These hops can be repeated without end, and each round advances the guest by 2.36 Å along [1 -1 0] on average.", "forms": {"A": {"energy, eV": 0.0, "form": "The guest is on a site of V, 0.41 Å from its centre. Empty site: V (2.2 Å from the guest)."}, "B": {"energy, eV": 0.46, "form": "The guest is on a site of V, 0.23 Å from its centre. Empty site: V (2.5 Å from the guest)."}, "C": {"energy, eV": 1.03, "form": "The guest is on a site of V, 0.01 Å from its centre. Empty site: V (4.7 Å from the guest)."}}, "hops": [{"from": "B", "to": "C", "in which": "an atom of V moves 2.7 Å", "top, eV": 3.17}, {"from": "C", "to": "B", "in which": "an atom of V moves 2.7 Å", "top, eV": 3.17}, {"from": "B", "to": "B", "in which": "an atom of V moves 2.66 Å", "top, eV": null, "note": "Its top wasn't converged in DFT, but was judged to lie below the highest."}, {"from": "B", "to": "B", "in which": "the guest moves 2.31 Å", "top, eV": null, "note": "Its top wasn't converged in DFT, but was judged to lie below the highest."}]}, "notes_on_the_results": {"doubts": ["The final run for the highest saddle fell 0.14 eV into another electronic or magnetic state, and the atoms weren't relaxed again.", "The final run for another saddle fell 0.16 eV into another electronic or magnetic state, and the atoms weren't relaxed again."]}, "run_times": ["r²SCAN relaxation of the perfect supercell, in our DFT code (128 atoms): 50 s on 16 vCPUs (AMD EPYC).", "r²SCAN single points at the full cutoff, on the fine mesh with a search for lower electronic states, and on the coarse mesh, in our DFT code, 2 runs (127 to 128 atoms): 379 to 614 s each on 32 vCPUs (AMD EPYC).", "single points in PBEsol, RPBE, optB86b-vdW, in our DFT code, 2 runs (127 to 128 atoms): 97 to 128 s each on 8 vCPUs (AMD EPYC).", "relaxations of a reference crystal or molecule in each functional, in our DFT code, 8 runs (1 to 2 atoms): 8 to 26 s each on 8 vCPUs (AMD EPYC, Intel Xeon).", "a search for forms and paths with the learned potential PET-OMat-S 1.0, which only proposes structures (127 atoms): 324 s on 8 vCPUs (AMD EPYC).", "a stretch of the search for the lowest path, which is many r²SCAN relaxations and elastic bands, in our DFT code (127 atoms): 106 s on one H100.", "r²SCAN single points at the full cutoff, on the fine mesh with a search for lower electronic states, and on the coarse mesh, in our DFT code, 6 runs (127 to 128 atoms): 37 to 100 s each on one H100.", "single points in PBEsol, RPBE, optB86b-vdW, in our DFT code, 2 runs (127 to 128 atoms): 16 to 107 s each on one H100.", "a search for single sites' forms with the learned potential PET-OMat-S 1.0, which only proposes structures, 2 runs (127 to 128 atoms): 72 to 734 s each on 4 vCPUs (AMD EPYC).", "r²SCAN relaxations of one site, in our DFT code, 2 runs (127 to 128 atoms): 66 to 82 s each on 8 vCPUs (AMD EPYC, AMD EPYC 9755)."]}